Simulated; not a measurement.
{"formula": "KNaBa2I6", "space_group": "R3", "property": "orbital make-up of the electronic states", "method": {"name": "r²SCAN+rVV10, with Löwdin's projections of the states", "program": "our DFT code", "known_error": "In our tests on 61 crystals, our DFT code and VASP agreed within 0.05 eV on a centre and 1 point on a share nine times in ten, but another choice of orbitals often changes a share by 10 to 60% of itself, and typically moves a centre by 0.1 eV, or by 0.3 for an early metal's d and 0.7 for a metal's p."}, "notes": ["Our DFT code projects the states on free atoms' orbitals, made orthogonal by Löwdin's method, and our own script averages over energy, so counts and shares are approximate.", "A shell's centre is the mean energy of the middle 80% of its filled states, over all its element's atoms, and its marks are the means around their 10% and 90% points. Its count includes its share of the bonds, so a formally empty shell has one too.", "Energies are from the valence-band top, and states are counted down to −17 eV. A shell may have gaps between its marks, so its centre is a mean and needn't be a level. Weight in a distant band can pull a mark far out, and the centre too.", "The shares of the highest filled and the lowest empty state are means over any states that are degenerate with them. Those within 0.3 eV can differ, since a flatter band nearby can outweigh that state.", "The rest of the states lies in shells that aren't named, such as most elements' outer s, or in no orbital, as between the atoms. At the lowest empty state it is so large that the named shells are a poor description. Most metals' empty p shells aren't projected on, so their neighbours' counts and shares take in part of that weight.", "The empty d shell of Ba is projected on for the shares, and not for the counts.", "The d shell of Ba is wide enough to take in part of the neighbours' states, so its weight in the filled states can be too high.", "These states are calculated without spin–orbit coupling, which would split Ba 5p and I 5p.", "The remaining notes are on the crystal's structure and ground state.", "The gap of a halide in r²SCAN+rVV10 is typically 25 to 35% too narrow, by our tests.", "With spin–orbit coupling a gap in r²SCAN+rVV10 is usually too narrow, so it needn't be nearer the real one than the gap without."], "structure": {"cell": {"a": 8.543, "c": 22.537}, "sites": [["K", "3a", 0, 0, 0], ["Na", "3a", 0, 0, 0.4947], ["Ba", "3a", 0, 0, 0.2954], ["Ba", "3a", 0, 0, 0.8005], ["I", "9b", -0.0059, 0.7047, 0.4025], ["I", "9b", 0.0354, 0.3391, 0.5661]], "relaxed_in": "r²SCAN+rVV10", "starting_structure": "a calculated one from the Alexandria database"}, "values": {"filled_shells": {"K 3p": {"electrons_per_atom": 6.0, "centre_eV": -12.28, "lower_mark_eV": -12.3, "upper_mark_eV": -12.0}, "Ba 5p": {"electrons_per_atom": 6.0, "centre_eV": -11.98, "lower_mark_eV": -12.2, "upper_mark_eV": -11.0}, "I 5p": {"electrons_per_atom": 5.8, "centre_eV": -0.75, "lower_mark_eV": -1.5, "upper_mark_eV": -0.2}}, "shares_within_0.3_eV_of_the_valence_band_top_percent": {"I 5p": 97, "Ba 5d": 1, "the rest": 1}, "shares_within_0.3_eV_of_the_conduction_band_bottom_percent": {"Ba 5d": 78, "I 5p": 3, "the rest": 19}, "shares_of_the_highest_filled_state_percent": {"I 5p": 98, "Ba 5d": 1, "the rest": 1}, "shares_of_the_lowest_empty_state_percent": {"Ba 5d": 7, "I 5p": 1, "the rest": 92}}, "ground_state": {"method": "r²SCAN+rVV10", "program": "our DFT code", "energy_above_hull_meV_per_atom": 75, "magnetic_order": "none"}, "notes_on_the_results": {"notes": ["The highest energy at which K 3p holds most of the states is −12.28 eV, and the next band begins 0.05 eV above that. The highest energy at which Ba 5p holds most of the states is −11.88 eV, and the next band begins 0.80 eV above that."]}, "run_times": {"this_property": ["Our DFT code, r²SCAN+rVV10 single point with density of states, 2 runs (10 atoms, 4×4×4 k-mesh, 8×8×8 k-mesh for the density of states): 53 s to 1.7 min each on 16 vCPUs.", "Of these, the runs added for the analysis of the shells (methods run: r²SCAN+rVV10) used 27 vCPU-minutes.", "Of these, the runs added for the analysis of the band edges (methods run: r²SCAN+rVV10) used 14 vCPU-minutes.", "A calculation may also rest on runs that weren't added for it."]}}